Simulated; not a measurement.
{"formula": "Sc9Mg5Ni4", "space_group": "P4/mmm", "property": "electric field gradients and quadrupole couplings", "method": {"name": "r²SCAN", "program": "our DFT code", "known_error": "In our tests on 74 crystals, 83 quadrupole couplings of various elements lay typically 10% from the measured ones, and within 25% four times in five, though small ones can be far off."}, "notes": ["The gradients are for atoms at rest. Vzz is the tensor's principal value of largest size. A coupling is the size of eQVzz/h, for the isotope's tabulated quadrupole moment Q (Stone, IAEA, INDC(NDS)-0833, 2021). A site's number counts its element's sites in the structure's order.", "The gradient at Ni is less sure than the known error says. In our repeats of gradients over 0.3 × 10²¹ V/m² that passed our other checks, our DFT code's and VASP's sizes differed by over a quarter at 17 of 48 sites of Ni and 12 of 44 of Ir, against 4% of all others."], "caution": "Some of these results are doubtful; see the notes after them.", "structure": {"cell": {"a": 10.369, "c": 3.372}, "sites": [["Sc", "1a", 0, 0, 0], ["Sc", "4k", 0.3202, 0.3202, 0.5], ["Sc", "4m", 0.2678, 0, 0.5], ["Mg", "1c", 0.5, 0.5, 0], ["Mg", "4n", 0.1442, 0.5, 0], ["Ni", "4j", 0.19, 0.19, 0]], "relaxed_in": "r²SCAN", "starting_structure": "a guess, made by putting other elements into another crystal's structure, and relaxing or resizing it with learned potentials"}, "values": {"sites": {"Sc1": {"Vzz_1e21_V_per_m2": 2.52, "asymmetry": 0.0, "Vzz_axis": "along c", "isotope": "45Sc", "quadrupole_coupling_size_MHz": 13.4, "highest_NQR_line_MHz": 2.88}, "Sc2": {"Vzz_1e21_V_per_m2": 1.21, "asymmetry": 0.99, "isotope": "45Sc", "quadrupole_coupling_size_MHz": 6.44, "highest_NQR_line_MHz": 1.23}, "Sc3": {"Vzz_1e21_V_per_m2": 2.72, "asymmetry": 0.3, "Vzz_axis": "at right angles to c", "isotope": "45Sc", "quadrupole_coupling_size_MHz": 14.5, "highest_NQR_line_MHz": 3.07}, "Mg1": {"Vzz_1e21_V_per_m2": null}, "Mg2": {"Vzz_1e21_V_per_m2": -0.66, "asymmetry": 0.38, "isotope": "25Mg", "quadrupole_coupling_size_MHz": 3.17, "highest_NQR_line_MHz": 0.925}, "Ni": {"Vzz_1e21_V_per_m2": -3.7, "asymmetry": 0.05, "isotope": "61Ni", "quadrupole_coupling_size_MHz": 14.5, "highest_NQR_line_MHz": 7.25}}}, "ground_state": {"method": "r²SCAN", "program": "our DFT code", "energy_above_hull_meV_per_atom": 0, "magnetic_order": "none"}, "notes_on_the_results": {"notes": ["In 10²¹ V/m², Vzz comes out as +0.06 (asymmetry 0.00) at Mg1. That isn't given as a value, since it changes much with the k-points.", "At Mg2 and Ni, a coarser mesh of k-points may change the gradient by up to a quarter, or by 0.04 × 10²¹ V/m² where it is small.", "Where the asymmetry is near 1, Vzz's sign and axis say little."]}, "run_times": {"this_property": ["Our DFT code, r²SCAN single point with electric field gradients, 2 runs (18 atoms): 17 s (256 k-points) and 26 s (468 k-points) on 16 vCPUs (AMD EPYC)."]}}